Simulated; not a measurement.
{"formula": "SeO2", "space_group": "Pmc2_1", "property": "shifts of the vibrations at Γ with pressure", "method": {"name": "harmonic modes at Γ, from force constants by displacements in r²SCAN+rVV10, in cells with 2% less and more volume, with the shape and atoms relaxed", "program": "The DFT code, with our own scripts for the modes and their slopes", "known_error": "In our tests on 14 insulators without moments, half of 62 measured slopes, all under 10 cm⁻¹ per GPa, were met within 0.4, and nine in ten within 1.1."}, "notes": ["A Grüneisen parameter is −d ln ν/d ln V, and a slope is that times the frequency over the bulk modulus, both at zero pressure and 0 K.", "Under 50 cm⁻¹ neither a Grüneisen parameter nor a slope counts as a value, since a small error in the forces can change them much.", "In our tests, two codes' Grüneisen parameters differed by up to 0.15 for lines above 170 cm⁻¹, and mostly by up to 0.4 for those from 90 to 150, and none under 90 was compared. For a line near 90 cm⁻¹ that pressure softens fast, they were −5.9 and −4.4.", "Polar modes are taken at their transverse frequencies.", "The remaining notes are on the crystal's structure and ground state.", "The gap in r²SCAN+rVV10 is typically 20 to 30% too narrow, by our tests."], "values": {"highest_mode_slope_cm-1_per_GPa": -3.1, "highest_mode_gruneisen_parameter": -0.09, "least_gruneisen_parameter_of_modes_from_50_cm-1": -0.12, "modes": [{"frequency_cm-1": 47, "symmetry": "A2", "allowed_in": "Raman", "gruneisen_parameter": null, "slope_cm-1_per_GPa": null, "kinetic_energy_and_motion": "Se 73%, O 27%"}, {"frequency_cm-1": 58, "symmetry": "A1", "allowed_in": "Raman and infrared", "gruneisen_parameter": 2.8, "slope_cm-1_per_GPa": 6.1, "kinetic_energy_and_motion": "Se 73%, O 27%"}, {"frequency_cm-1": 99, "symmetry": "B2", "allowed_in": "Raman and infrared", "gruneisen_parameter": 2.7, "slope_cm-1_per_GPa": 10.1, "kinetic_energy_and_motion": "Se 60%, O 40%"}, {"frequency_cm-1": 124, "symmetry": "A1", "allowed_in": "Raman and infrared", "gruneisen_parameter": 2.2, "slope_cm-1_per_GPa": 10.4, "kinetic_energy_and_motion": "Se 55%, O 45%"}, {"frequency_cm-1": 128, "symmetry": "A2", "allowed_in": "Raman", "gruneisen_parameter": 2.9, "slope_cm-1_per_GPa": 13.7, "kinetic_energy_and_motion": "O 95%"}, {"frequency_cm-1": 145, "symmetry": "B2", "allowed_in": "Raman and infrared", "gruneisen_parameter": 1.3, "slope_cm-1_per_GPa": 6.9, "kinetic_energy_and_motion": "Se 66%, O 34%"}, {"frequency_cm-1": 150, "symmetry": "B1", "allowed_in": "Raman and infrared", "gruneisen_parameter": 2.6, "slope_cm-1_per_GPa": 14.4, "kinetic_energy_and_motion": "O 98%"}, {"frequency_cm-1": 166, "symmetry": "B2", "allowed_in": "Raman and infrared", "gruneisen_parameter": 0.9, "slope_cm-1_per_GPa": 5.6, "kinetic_energy_and_motion": "Se 61%, O 39%"}, {"frequency_cm-1": 180, "symmetry": "A1", "allowed_in": "Raman and infrared", "gruneisen_parameter": 1.16, "slope_cm-1_per_GPa": 7.9, "kinetic_energy_and_motion": "Se 55%, O 45%"}, {"frequency_cm-1": 191, "symmetry": "A2", "allowed_in": "Raman", "gruneisen_parameter": 0.31, "slope_cm-1_per_GPa": 2.3, "kinetic_energy_and_motion": "Se 77%, O 23%"}, {"frequency_cm-1": 195, "symmetry": "B1", "allowed_in": "Raman and infrared", "gruneisen_parameter": 0.54, "slope_cm-1_per_GPa": 4.0, "kinetic_energy_and_motion": "Se 76%, O 24%"}, {"frequency_cm-1": 253, "symmetry": "A2", "allowed_in": "Raman", "gruneisen_parameter": 0.55, "slope_cm-1_per_GPa": 5.2, "kinetic_energy_and_motion": "O 97%"}, {"frequency_cm-1": 255, "symmetry": "B1", "allowed_in": "Raman and infrared", "gruneisen_parameter": 0.82, "slope_cm-1_per_GPa": 7.9, "kinetic_energy_and_motion": "O 99%"}, {"frequency_cm-1": 263, "symmetry": "A1", "allowed_in": "Raman and infrared", "gruneisen_parameter": 0.35, "slope_cm-1_per_GPa": 3.5, "kinetic_energy_and_motion": "O 64%, Se 36%"}, {"frequency_cm-1": 266, "symmetry": "B1", "allowed_in": "Raman and infrared", "gruneisen_parameter": 0.11, "slope_cm-1_per_GPa": 1.1, "kinetic_energy_and_motion": "O 75%, Se 25%"}, {"frequency_cm-1": 267, "symmetry": "B2", "allowed_in": "Raman and infrared", "gruneisen_parameter": 0.4, "slope_cm-1_per_GPa": 4.1, "kinetic_energy_and_motion": "O 64%, Se 36%"}, {"frequency_cm-1": 277, "symmetry": "A1", "allowed_in": "Raman and infrared", "gruneisen_parameter": 0.26, "slope_cm-1_per_GPa": 2.7, "kinetic_energy_and_motion": "O 67%, Se 33%"}, {"frequency_cm-1": 291, "symmetry": "A2", "allowed_in": "Raman", "gruneisen_parameter": 0.45, "slope_cm-1_per_GPa": 4.9, "kinetic_energy_and_motion": "O 85%, Se 15%"}, {"frequency_cm-1": 311, "symmetry": "B2", "allowed_in": "Raman and infrared", "gruneisen_parameter": 0.4, "slope_cm-1_per_GPa": 4.7, "kinetic_energy_and_motion": "O 72%, Se 28%"}, {"frequency_cm-1": 342, "symmetry": "A1", "allowed_in": "Raman and infrared", "gruneisen_parameter": 0.41, "slope_cm-1_per_GPa": 5.2, "kinetic_energy_and_motion": "O 83%, Se 17%"}, {"frequency_cm-1": 358, "symmetry": "B2", "allowed_in": "Raman and infrared", "gruneisen_parameter": 0.68, "slope_cm-1_per_GPa": 9.1, "kinetic_energy_and_motion": "O 85%, Se 15%"}, {"frequency_cm-1": 498, "symmetry": "A2", "allowed_in": "Raman", "gruneisen_parameter": 0.38, "slope_cm-1_per_GPa": 7.1, "kinetic_energy_and_motion": "O 95%; stretches Se–O"}, {"frequency_cm-1": 506, "symmetry": "B1", "allowed_in": "Raman and infrared", "gruneisen_parameter": 0.4, "slope_cm-1_per_GPa": 7.7, "kinetic_energy_and_motion": "O 97%; stretches Se–O"}, {"frequency_cm-1": 514, "symmetry": "A2", "allowed_in": "Raman", "gruneisen_parameter": 0.3, "slope_cm-1_per_GPa": 5.8, "kinetic_energy_and_motion": "O 78%, Se 22%; stretches Se–O"}, {"frequency_cm-1": 521, "symmetry": "B1", "allowed_in": "Raman and infrared", "gruneisen_parameter": 0.35, "slope_cm-1_per_GPa": 6.9, "kinetic_energy_and_motion": "O 77%, Se 23%"}, {"frequency_cm-1": 576, "symmetry": "A1", "allowed_in": "Raman and infrared", "gruneisen_parameter": 0.24, "slope_cm-1_per_GPa": 5.1, "kinetic_energy_and_motion": "O 76%, Se 24%; stretches Se–O"}, {"frequency_cm-1": 594, "symmetry": "B2", "allowed_in": "Raman and infrared", "gruneisen_parameter": 0.33, "slope_cm-1_per_GPa": 7.3, "kinetic_energy_and_motion": "O 76%, Se 24%; stretches Se–O"}, {"frequency_cm-1": 693, "symmetry": "A1", "allowed_in": "Raman and infrared", "gruneisen_parameter": 0.2, "slope_cm-1_per_GPa": 5.2, "kinetic_energy_and_motion": "O 93%; stretches Se–O"}, {"frequency_cm-1": 705, "symmetry": "B2", "allowed_in": "Raman and infrared", "gruneisen_parameter": 0.07, "slope_cm-1_per_GPa": 1.9, "kinetic_energy_and_motion": "O 91%; stretches Se–O"}, {"frequency_cm-1": 885, "symmetry": "A1", "allowed_in": "Raman and infrared", "gruneisen_parameter": -0.12, "slope_cm-1_per_GPa": -4.1, "kinetic_energy_and_motion": "O 86%; stretches Se–O"}, {"frequency_cm-1": 917, "symmetry": "B2", "allowed_in": "Raman and infrared", "gruneisen_parameter": -0.06, "slope_cm-1_per_GPa": -2.2, "kinetic_energy_and_motion": "O 85%; stretches Se–O"}, {"frequency_cm-1": 919, "symmetry": "A1", "allowed_in": "Raman and infrared", "gruneisen_parameter": -0.07, "slope_cm-1_per_GPa": -2.3, "kinetic_energy_and_motion": "O 86%; stretches Se–O"}, {"frequency_cm-1": 927, "symmetry": "B2", "allowed_in": "Raman and infrared", "gruneisen_parameter": -0.09, "slope_cm-1_per_GPa": -3.1, "kinetic_energy_and_motion": "O 85%, Se 15%; stretches Se–O"}], "bulk_modulus_GPa": 27, "percent_change_of_axes_for_1_percent_of_volume": {"a": 0.13, "b": 0.16, "c": 0.71}}, "structure": {"cell": {"a": 5.082, "b": 4.487, "c": 7.329}, "sites": [["Se", "2a", 0, 0.1265, 0], ["Se", "2b", 0.5, 0.2542, 0.3788], ["O", "2a", 0, 0.2679, 0.205], ["O", "2b", 0.5, 0.3906, 0.9222], ["O", "4c", 0.2506, 0.1493, 0.5427]], "relaxed_in": "r²SCAN+rVV10", "starting_structure": "a calculated one from the Materials Project"}, "ground_state": {"method": "r²SCAN+rVV10", "program": "dft", "energy_above_hull_meV_per_atom": 0, "magnetic_order": "none"}, "notes_on_the_results": {"notes": ["A separate calculation of its harmonic spectrum, by frozen waves, found no imaginary mode at its own wavevectors."]}, "run_times": {"this_property": ["r²SCAN+rVV10 relaxation in a fixed cell, 6 runs (12 atoms, 240 k-points): from 8 s (1 step) to 25 s (7 steps) on 16 vCPUs (AMD EPYC), summing to 1.7 min.", "r²SCAN+rVV10 finite-difference Γ-point phonons with their ground state, 3 runs (12 atoms, 72 k-points): 51 to 70 s each on 16 vCPUs (AMD EPYC), summing to 3.0 min.", "Together these used 74 vCPU-minutes."]}}